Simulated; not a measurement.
{"formula": "FeTaTe2", "space_group": "P2_1/c", "property": "band gap", "method": {"name": "HSE06, without phonons or spin–orbit coupling", "program": "dft", "known_error": "In our tests HSE06 left no gap in two magnets that are measured to have one of about 1 eV or more."}, "notes": ["The calculation keeps the crystal's symmetry, so it could miss a gap that needs orbitals or charges to order, or atoms to pair.", "Spin–orbit coupling, which is left out, can open a gap in a partly filled 4d or 5d shell.", "The remaining notes are on the crystal's structure and ground state.", "r²SCAN+rVV10 can give a metal moments that are too large, or that the real one lacks, and can choose the wrong order.", "r²SCAN puts the magnetic metals Cr, Fe and Co too low in energy beside many of their compounds, so this crystal's energy above the hull may be too high."], "caution": "The crystal's structure or ground state is in some doubt; see the notes after the results.", "values": {"band_gap_eV": 0.0}, "structure": {"cell": {"a": 8.267, "b": 6.319, "c": 8.023, "beta": 116.02}, "sites": [["Fe", "4e", 0.1021, 0.1421, 0.059], ["Ta", "4e", 0.0208, 0.528, 0.8225], ["Te", "4e", 0.232, 0.75, 0.6495], ["Te", "4e", 0.3072, 0.24, 0.9016]], "relaxed_in": "r²SCAN+rVV10", "starting_structure": "a calculated one from the Alexandria database"}, "ground_state": {"method": "r²SCAN+rVV10", "program": "dft", "energy_above_hull_meV_per_atom": 48, "band_gap_eV": 0.0, "band_gap_with_spin_orbit_eV": 0.0, "magnetic_order": "ferromagnetic", "kind_of_order_is_decided_in_this_method": false}, "notes_on_the_results": {"notes": ["The valence and conduction bands overlap, by at least 0.27 eV.", "It isn't counted as a half-metal in HSE06: the minority spin has a gap of 0.36 eV, but the Fermi level lies at or beyond its lower edge.", "The remaining notes are on the crystal's structure and ground state.", "The magnetic order is undecided, since the lowest states are too close to rank with confidence."]}, "run_times": {"this_property": ["HSE06 single point with band energies, 3 runs (16 atoms, 60 k-points, spin-polarised): from 73 s (bands at 1 k-point) to 2.7 min (bands at 9 k-points) on 32 vCPUs (AMD EPYC), summing to 5.7 min.", "PBEsol+U single point, 8 runs (16 atoms, 8 k-points, spin-polarised): 9 to 32 s each on 4 vCPUs, summing to 2.8 min.", "PBEsol+U search for the lowest filling of the orbitals (16 atoms, 8 k-points, spin-polarised, light settings): 7.2 min on 4 vCPUs (Intel Xeon).", "Together these used 3.7 vCPU-hours."]}}